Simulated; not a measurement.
{"formula": "Na2Sr7Al6F34", "space_group": "C2/m", "property": "Bader charges", "method": {"name": "r²SCAN, with Bader's analysis of the density", "program": "our DFT code", "known_error": "In our tests on over 100 crystals, our DFT code's and VASP's mean charges of an element differed by 0.01 e in the median, and by about 0.3 e at most, in perchlorates, where our DFT code's match a calculation with all the electrons."}, "notes": ["A Bader charge is not an oxidation state: in a salt it's usually smaller, and in an alloy it also counts how the atoms share the space.", "Our own script averages the atoms' charges, and gives any maximum of the density on a bond between two like atoms of a non-metal or metalloid to those atoms.", "The remaining notes are on the crystal's structure and ground state.", "The gap of a halide in r²SCAN is typically 25 to 35% too narrow, by our tests."], "structure": {"cell": {"a": 16.051, "b": 10.803, "c": 7.238, "beta": 101.16}, "sites": [["Na", "2a", 0, 0, 0], ["Na", "2c", 0, 0, 0.5], ["Sr", "2b", 0, 0.5, 0], ["Sr", "4i", 0.2387, 0, 0.8744], ["Sr", "8j", 0.1452, 0.1993, 0.302], ["Al", "4i", 0.3304, 0, 0.4552], ["Al", "8j", 0.1102, 0.2572, 0.7994], ["F", "4i", 0.0767, 0, 0.2807], ["F", "4i", 0.254, 0, 0.2346], ["F", "4i", 0.3966, 0, 0.6847], ["F", "8j", 0, 0.2804, 0.797], ["F", "8j", 0.0944, 0.1486, 0.6092], ["F", "8j", 0.1062, 0.3826, 0.6278], ["F", "8j", 0.1157, 0.1297, 0.9647], ["F", "8j", 0.1311, 0.3678, 0.9954], ["F", "8j", 0.2221, 0.2404, 0.8122], ["F", "8j", 0.2326, 0.383, 0.4583]], "relaxed_in": "r²SCAN", "starting_structure": "a measured one from the Crystallography Open Database"}, "values": {"mean_charges_e": {"Na": 0.9, "Sr": 1.76, "Al": 2.64, "F": -0.88}, "mean_basin_volumes_Å3": {"Na": 7.9, "Sr": 16.4, "Al": 3.0, "F": 13.7}}, "ground_state": {"method": "r²SCAN", "program": "our DFT code", "energy_above_hull_meV_per_atom": 0, "magnetic_order": "none"}, "run_times": {"this_property": ["Our DFT code, r²SCAN single point with Bader charges (49 atoms, 64 k-points): 28 s on 16 vCPUs (AMD EPYC)."]}}